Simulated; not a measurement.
{"formula": "MgPd2Sn", "space_group": "P4/mmm", "property": "Mössbauer parameters", "of": {"nucleus": "119Sn"}, "method": {"name": "r²SCAN", "program": "dft", "known_error": "In our tests its isomer shifts missed 27 measured ones by 0.12 mm/s on average, and its splittings were typically a quarter off, and too large for tin(II)."}, "notes": ["The parameters are for atoms at rest. Velocities are for the γ ray of 23.87 keV. The splitting has the sign of eQVzz, for the excited level's tabulated quadrupole moment Q of −132 mb (Stone, IAEA, INDC(NDS)-0833, 2021).", "The isomer shift is against CaSnO₃ or SnO₂, from the density at the nucleus by a straight line that is fitted to the measured shifts of 27 sites. How well it ranks similar crystals hasn't been tested.", "Spin–orbit coupling is left out, which can move the gradients at and beside Sn. In our tests it moved some heavy elements' by next to nothing, and Bi's in Bi₂Se₃ by over half."], "values": {"sites": {"Sn": {"isomer_shift_mm_per_s": 1.49, "quadrupole_splitting_mm_per_s": -0.68, "Vzz_1e21_V_per_m2": 8.24, "asymmetry": 0, "Vzz_axis": "along c"}}}, "structure": {"cell": {"a": 4.465, "c": 3.368}, "sites": [["Mg", "1a", 0, 0, 0], ["Pd", "2e", 0, 0.5, 0.5], ["Sn", "1c", 0.5, 0.5, 0]], "relaxed_in": "r²SCAN", "starting_structure": "a calculated one from the Open Quantum Materials Database"}, "ground_state": {"method": "r²SCAN", "program": "dft", "energy_above_hull_meV_per_atom": 32, "magnetic_order": "none"}, "notes_on_the_results": {"notes": ["By Löwdin's projections, Sn's valence shell holds 1.41 s and 3.08 p electrons, of which the p orbital along the axis of Vzz holds 0.87 electrons, and the two across it 1.10 each on average. These counts move charge from anions to cations, so they compare only between sites with like neighbours, and to about 0.03 electron. In our tests such counts followed large changes of a gradient, but not always those of about 10%. In a few test crystals an s electron was worth about +3.6 mm/s of shift, and a p electron −0.4.", "The remaining notes are on the crystal's structure and ground state.", "The crystal lies 32 meV per atom above another structure of this formula, one from the Materials Project in space group Fm-3m."]}, "run_times": {"this_property": ["r²SCAN single point with electric field gradients (4 atoms, 14,904 k-points): 21 s on 16 vCPUs (Intel Xeon).", "r²SCAN single point with electric field gradients (4 atoms, 5,508 k-points): 33 s on 4 vCPUs (Intel Xeon).", "r²SCAN single point (4 atoms, 3,146 k-points): 36 s on 4 vCPUs (Intel Xeon).", "Together these used 10 vCPU-minutes."]}}